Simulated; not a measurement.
{"formula": "AgNiSnS4", "space_group": "Imma", "property": "band gap", "method": {"name": "HSE06, without phonons or spin–orbit coupling", "program": "dft", "known_error": "In our tests HSE06 and r²SCAN disagreed on which magnets are half-metals, as on Co₂MnSi and Co₂FeSi, and we have no test of one spin's gap against measurement."}, "notes": ["HSE06 exaggerates a metal's splitting of the spins, and can make a half-metal of one that really has no such gap, or no moments.", "The calculation keeps the crystal's symmetry, so it could miss a gap that needs orbitals or charges to order, or atoms to pair.", "The remaining notes are on the crystal's structure and ground state.", "Without a U, r²SCAN can turn an insulating sulfide or selenide with moments into a metal, as r²SCAN did GaV₄S₈ in our tests, though most such metals had no gap in HSE06 either.", "r²SCAN can give a metal moments that are too large, or that the real one lacks, and can choose the wrong order."], "structure": {"cell": {"a": 7.213, "b": 7.527, "c": 10.208}, "sites": [["Ag", "4e", 0, 0.25, 0.6467], ["Ni", "4c", 0.25, 0.25, 0.25], ["Sn", "4a", 0, 0, 0], ["S", "8h", 0, 0.04, 0.246], ["S", "8i", 0.2435, 0.25, 0.0207]], "relaxed_in": "r²SCAN", "starting_structure": "a calculated one from the Alexandria database"}, "values": {"band_gap_eV": 0.0, "gap_of_one_spin_eV": 1.72}, "ground_state": {"method": "r²SCAN", "program": "dft", "energy_above_hull_meV_per_atom": 47, "band_gap_eV": 0.0, "band_gap_with_spin_orbit_eV": 0.0, "magnetic_order": "ferromagnetic"}, "notes_on_the_results": {"notes": ["It is a half-metal in HSE06: the minority spin has a gap of 1.72 eV, with the Fermi level about 0.3 eV above the gap's lower edge.", "In r²SCAN it is a half-metal too."]}, "run_times": {"this_property": ["HSE06 single point with band energies (14 atoms, 4×4×4 k-mesh, bands at 7 k-points, spin-polarised): 83 s on 16 vCPUs (AMD EPYC).", "HSE06 single point with band energies (14 atoms, 4×4×4 k-mesh, bands at 7 k-points, spin-polarised): 59 s on 32 vCPUs (AMD EPYC).", "PBEsol+U single point, 2 runs (14 atoms, 2×2×2 k-mesh, spin-polarised): 9 s each on 4 vCPUs (AMD EPYC).", "PBEsol+U search for the lowest filling of the orbitals (14 atoms, 2×2×2 k-mesh, spin-polarised, light settings): 21 s on 4 vCPUs (AMD EPYC).", "Together these used 56 vCPU-minutes."]}}